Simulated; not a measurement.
{"formula": "Cu2Al2SeS3", "space_group": "C2", "property": "point defect", "of": {"defect": "Al on Cu's site"}, "method": {"name": "r²SCAN supercell at one k-point, searched from several starting structures in PBEsol, corrected for its size, and set against HSE06's band edges", "program": "VASP 6.6.1, with our DFT code for the band edges and the permittivity, and pydefect 0.10.1 for the correction", "known_error": "This sort of defect wasn't checked systematically, but donors' levels deeper than 0.1 eV were 0.4 eV from measured ones on average, and anion vacancies' 0.6 eV; formation energies were 0.5 eV off for Schottky and Frenkel pairs, nearly all in halides, and a like calculation of neutral oxygen vacancies was 0.8 eV off."}, "notes": ["Charges from +2 to −4 were calculated, in a supercell of 48 atoms whose images lie 10.0 Å apart. There, at one mean-value k-point, away from Γ, VASP relaxed 26 defect structures with PBEsol, and then, with r²SCAN, the best at each charge that the defect held. A relaxation stops, often at its first step in the second functional, once it is predicted to gain under 4 meV more in the first or 8 meV in the second, and that gain is counted. One that runs out of steps may have up to 50 meV left. The size correction (after Kumagai and Oba) uses a static permittivity of 8.1 to 8.4 by axis.", "This Al has its usual valence at a charge of +2, so at −2 the last electrons may be trapped on the host's atoms beside it. Only the nearest neighbours are listed, so longer bonds may be left out. HSE06 often makes so wide a gap too narrow, by a few tenths of an eV or, in the widest, by over 2 eV, so levels may lie further from one edge or both than is given, and one just inside the true gap may be missed. The edges' error also passes into the formation energies of charged states, and of those with a shallow or localised carrier.", "The remaining notes are on the crystal's structure and ground state.", "r²SCAN puts Cu's and Ag's filled d levels too high, so such a compound's gap is typically 0.6 to 1.1 eV too narrow, and can close."], "caution": "Some of these results are doubtful; see the notes after them.", "values": {"host_band_gap_eV": 2.85, "stable_charges": [2, 0, -2], "transition_levels": [{"charges": "+2/0", "above_valence_band_eV": 1.72, "below_conduction_band_eV": 1.13}, {"charges": "0/-2", "above_valence_band_eV": 2.82, "below_conduction_band_eV": 0.03}], "formation_energy_with_fermi_level_at_valence_band_top_eV": {"+2": -0.95, "+1": 0.97, "0": 2.49, "-1": 5.46, "-2": 8.13, "-3": 11.86}, "formation_energy_with_fermi_level_in_mid_gap_eV": 1.9, "growth_for_these_energies": {"favours_the_defect": "most", "chemical_potentials_from_elements_at_0_K_eV": {"Al": -1.03, "Cu": 0.0}, "in_equilibrium_with": ["the phases into which the crystal would decompose, in its place", "elemental Cu", "solid CuAlS₂ from the Materials Project", "solid CuAl₅Se₈ (structure by analogy)"]}, "opposite_growth": {"chemical_potentials_from_elements_at_0_K_eV": {"Al": -2.26, "Cu": -0.1}, "in_equilibrium_with": ["the phases into which the crystal would decompose, in its place", "solid CuAlS₂ from the Materials Project", "solid Cu₂AlSe₃ from OQMD"], "adds_to_formation_energy_eV": 1.13}, "capture_of_a_carrier": {"charge_before": 0, "captures": "hole", "zero_phonon_line_eV": 1.52, "relaxation_energy_eV": 0.76, "mean_phonon_energy_meV": 28, "huang_rhys_factor": null, "classical_barrier_to_nonradiative_capture_eV": 0.19, "emission_peak_if_radiative_eV": 0.76, "emission_width_at_300_K_eV": 0.49}}, "structure": {"cell": {"a": 11.871, "b": 5.365, "c": 5.369, "beta": 116.57}, "sites": [["Cu", "4c", 0.1321, 0, 0.8676], ["Al", "4c", 0.1274, 0.5205, 0.3839], ["Se", "2a", 0, 0.2625, 0], ["S", "2b", 0, 0.7578, 0.5], ["S", "4c", 0.2501, 0.2652, 0.7413]], "relaxed_in": "r²SCAN", "starting_structure": "a calculated one from the Open Quantum Materials Database"}, "ground_state": {"method": "r²SCAN", "program": "our DFT code", "energy_above_hull_meV_per_atom": 5, "magnetic_order": "none"}, "notes_on_the_results": {"notes": ["Aligned by the mean electrostatic potential, HSE06's valence-band top lies 0.79 eV below r²SCAN's, and its conduction-band bottom 0.03 eV above r²SCAN's, whose gap is 2.03 eV with the supercell's settings. Unless it is said below, a deep level stays put while those edges move, so its depth changes by that edge's shift.", "The level (+2/0) takes more than one electron at once (negative U), and there the charge +1 lies 0.20 eV higher. The level (0/−2) takes more than one electron at once (negative U), and there the charge −1 lies 0.16 eV higher.", "At a charge of +2, it has 3 S at 2.28 Å and 1 Se at 2.37 Å, where Cu had 3 S at 2.30 Å and 1 Se at 2.44 Å. At a charge of 0, it has 3 S at 2.32 to 2.69 Å, 1 Cu at 2.37 Å and 1 Se at 2.41 Å, where Cu had 3 S at 2.30 Å and 1 Se at 2.44 Å, and lies 0.7 Å off the site, and one Cu atom has moved 1.1 Å towards the defect's site. At a charge of −2, it has 1 Cu at 2.40 Å, 3 S at 2.43 to 2.84 Å, 1 Se at 2.44 Å and 2 Al at 2.77 to 2.82 Å, where Cu had 3 S at 2.30 Å and 1 Se at 2.44 Å, and lies 1.0 Å off the site, and one Cu atom has moved 1.1 Å towards the defect's site.", "These energies put the crystal 5 meV per atom above its competing phases of other formulas, which is within the functional's error, so it is taken as level with them, which narrows the chemical potentials' range or fixes them.", "At a charge of 0 the defect can capture a hole from the valence-band top, which frees 1.52 eV. The atoms then move, by 12.4 amu^½ Å in mass-weighted distance, and give 0.76 eV to phonons, so the emission peaks at 0.76 eV. Of that relaxation, 0.10 eV is the correction for the cell's size, mostly for the ions' polarisation beyond it. The motion and its forces are only those within the cell. By the forces that set off that motion, the phonons' mean energy is 28 meV, and so the Huang–Rhys factor is 27. That makes the band 0.34 eV wide at half its height in the cold, and 0.49 eV at 300 K. The two states' parabolas cross 0.19 eV up, which is the classical barrier to capture without light. Any error in HSE06's gap passes into these energies. This capture is at the level (+1/0), 1.52 eV above the valence-band top and 1.33 eV below the conduction-band bottom. That isn't among the levels above, since the state at a charge of +1 misses being stable by 0.20 eV where it comes nearest. In that state, with one unpaired electron and 53% of the atoms' spin on one Al and two S, it has 3 S at 2.32 to 2.35 Å and 1 Se at 2.61 Å, where Cu had 3 S at 2.30 Å and 1 Se at 2.44 Å, and lies 0.4 Å off the site. Stiff modes rule the phonons' mean energy, and far softer ones the atoms' motion, so that Huang–Rhys factor can't be trusted. In our tests in GaN, this method's emission peaks were 0.15 to 0.9 eV too low.", "At a charge of −4 at least one starting structure didn't settle, or rearranged the whole cell, and is left out. That near the conduction-band bottom, and at so high a charge, (0/−2) may not lie in the gap at all, given the error of the correction for the cell's size.", "With the Fermi level at the valence-band top, the formation energy is 15.04 eV at a charge of −4. By these runs that charge is never stable, and in a larger cell the defect may not keep it.", "With the Fermi level less than 0.48 eV above the valence-band top its energy is below zero, so it would form until it had pushed the Fermi level back."]}, "run_times": {"this_property": ["Our DFT code, r²SCAN single point (8 atoms, 60 k-points): 7 s on 4 vCPUs (AMD EPYC).", "Our DFT code, HSE06 single point with band energies (8 atoms, 60 k-points, bands at 2 k-points): 55 s on 16 vCPUs (AMD EPYC).", "Our DFT code, r²SCAN single point with band energies (8 atoms, 128 k-points, bands at 4 k-points): 12 s on 4 vCPUs (AMD EPYC).", "Our DFT code, r²SCAN DFPT Γ-point phonons, permittivity and Born charges with their ground state (8 atoms, 96 k-points, further k-points of its own for the field's response): 36 s on 16 vCPUs (AMD EPYC).", "pydefect, finite-size charge corrections, 29 runs: 2 to 3 s each on 4 vCPUs, summing to 65 s.", "Its runs, timed or not, include those on the perfect crystal, and any on an element, but not those behind its hull of competing phases."]}}